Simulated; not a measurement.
{"series": "A molecule breaks one of a surface atom's bonds (the proton's relay: none; the surface: α-cristobalite SiO₂(101) with 4.9 single silanols per nm²; the site: 1; the bond: to OH; the atom's end groups: (OH); the atom's bonds to the solid: 3; the reacting element: Sn)", "what_changes": "the etchant", "about": "These values are gathered from the members' own records, and the series may have further members that aren't given here. A pair of members is compared in the methods that have both. The methods disagree on it if two put it in opposite orders, each by more than any stated margin, and it's otherwise too close to tell if one is within that margin. Signs are counted likewise. A percentage is null where the mean size is within the margin. Agreement between methods doesn't show that they're right.", "quantities": [{"quantity": "the adsorption energy, in eV", "methods_and_checks": ["Plane-wave PAW DFT on slabs in VASP 6.6.1, with no zero-point terms. A learned potential proposed the structures, r²SCAN+rVV10 converged them, and any other method is a single point on those. Where 17 saddles from the same search were set against experiments, mostly for small molecules on silicon and metals, r²SCAN+rVV10's energy from the gas was off by 0.38 eV on average (70% of their mean size), and too low in 16. Against seven measured activation energies of eliminations from silanes, halodisilanes and germanes in the gas, r²SCAN+rVV10 with zero-point terms was off by 0.18 eV on average (8%), and missed our mark on the changes between like reactions (0.28 eV off, or about 100% of their mean size). On those molecules ωB97M-V (7%) and CCSD(T) (5%) met our marks. The highest step of one atom's removal didn't predict the measured activation energies of eight whole etches of Si and SiO₂, and missed our mark. Three of those, all by halogens or their atoms, had a stage for which no path to a stable product was found, and the other five were off by 0.8 eV on average (about 80%). These checks, and any counts of repeated searches, are from calculations in our DFT code, another code. The quickest 26 of 28 steps that were searched afresh in both codes had the same sort of outcome, though in one a search found only a part of the path. Their r²SCAN+rVV10 barriers and other energies differed by a mean 0.018 eV (under 2%), and by at most 0.05 eV but for two reaction energies (0.13 and 0.28 eV), whose searches probably found different products. The other 2 weren't compared. RPBE has no dispersion term, so can put a state that dispersion binds, as it does a large adsorbed molecule, far too high. The methods' agreement is therefore also counted without it. A value “on a cluster” is a hybrid's on the slab, corrected to the named method on a cluster that is cut from it, and so isn't independent of that hybrid's."], "members": [{"member": "HCl", "note": "Its own record lists a doubt. Its path starts with one bond already parted, for which no saddle was located.", "r²SCAN+rVV10": -0.47, "CCSD(T) on a cluster": -0.45, "HSE06-D3(BJ)": -0.46, "rev-vdW-DF2": -0.43, "RPBE": -0.13, "ωB97M-V on a cluster": -0.46}, {"member": "HF", "note": "Its own record lists a doubt. Its path starts with one bond already parted, for which no saddle was located.", "r²SCAN+rVV10": -0.65, "CCSD(T) on a cluster": -0.54, "HSE06-D3(BJ)": -0.6, "rev-vdW-DF2": -0.61, "RPBE": -0.37, "ωB97M-V on a cluster": -0.57}], "agreement": {"margin": 0.03, "all methods but CCSD(T) on a cluster and RPBE and ωB97M-V on a cluster": {"on_each_member's_sign": {"agree": 2, "disagree": 0}, "on_each_pair's_order": {"agree": 1, "disagree": 0}}, "all methods": {"on_each_member's_sign": {"agree": 2, "disagree": 0}, "on_each_pair's_order": {"agree": 1, "disagree": 0}}, "HSE06-D3(BJ) against r²SCAN+rVV10": {"on_each_member's_sign": {"agree": 2, "disagree": 0}, "on_each_pair's_order": {"agree": 1, "disagree": 0}, "mean_difference": 0.03, "mean_absolute_difference_as_percent_of_the_mean_size": 5.4, "mean_absolute_difference_in_changes_between_members_as_percent_of_their_mean_size": 22.2}, "rev-vdW-DF2 against r²SCAN+rVV10": {"on_each_member's_sign": {"agree": 2, "disagree": 0}, "on_each_pair's_order": {"agree": 1, "disagree": 0}, "mean_difference": 0.04, "mean_absolute_difference_as_percent_of_the_mean_size": 7.1, "mean_absolute_difference_in_changes_between_members_as_percent_of_their_mean_size": 0.0}, "CCSD(T) on a cluster against r²SCAN+rVV10": {"on_each_member's_sign": {"agree": 2, "disagree": 0}, "on_each_pair's_order": {"agree": 1, "disagree": 0}, "mean_difference": 0.065, "mean_absolute_difference_as_percent_of_the_mean_size": 11.6, "mean_absolute_difference_in_changes_between_members_as_percent_of_their_mean_size": 50.0}, "RPBE against r²SCAN+rVV10": {"on_each_member's_sign": {"agree": 2, "disagree": 0}, "on_each_pair's_order": {"agree": 1, "disagree": 0}, "mean_difference": 0.31, "mean_absolute_difference_as_percent_of_the_mean_size": 55.4, "mean_absolute_difference_in_changes_between_members_as_percent_of_their_mean_size": 33.3}, "ωB97M-V on a cluster against r²SCAN+rVV10": {"on_each_member's_sign": {"agree": 2, "disagree": 0}, "on_each_pair's_order": {"agree": 1, "disagree": 0}, "mean_difference": 0.045, "mean_absolute_difference_as_percent_of_the_mean_size": 8.0, "mean_absolute_difference_in_changes_between_members_as_percent_of_their_mean_size": 38.9}}}, {"quantity": "the reaction energy, in eV", "methods_and_checks": ["Plane-wave PAW DFT on slabs in VASP 6.6.1, with no zero-point terms. A learned potential proposed the structures, r²SCAN+rVV10 converged them, and any other method is a single point on those. Where 17 saddles from the same search were set against experiments, mostly for small molecules on silicon and metals, r²SCAN+rVV10's energy from the gas was off by 0.38 eV on average (70% of their mean size), and too low in 16. Against seven measured activation energies of eliminations from silanes, halodisilanes and germanes in the gas, r²SCAN+rVV10 with zero-point terms was off by 0.18 eV on average (8%), and missed our mark on the changes between like reactions (0.28 eV off, or about 100% of their mean size). On those molecules ωB97M-V (7%) and CCSD(T) (5%) met our marks. The highest step of one atom's removal didn't predict the measured activation energies of eight whole etches of Si and SiO₂, and missed our mark. Three of those, all by halogens or their atoms, had a stage for which no path to a stable product was found, and the other five were off by 0.8 eV on average (about 80%). These checks, and any counts of repeated searches, are from calculations in our DFT code, another code. The quickest 26 of 28 steps that were searched afresh in both codes had the same sort of outcome, though in one a search found only a part of the path. Their r²SCAN+rVV10 barriers and other energies differed by a mean 0.018 eV (under 2%), and by at most 0.05 eV but for two reaction energies (0.13 and 0.28 eV), whose searches probably found different products. The other 2 weren't compared. RPBE has no dispersion term, so can put a state that dispersion binds, as it does a large adsorbed molecule, far too high. The methods' agreement is therefore also counted without it. A value “on a cluster” is a hybrid's on the slab, corrected to the named method on a cluster that is cut from it, and so isn't independent of that hybrid's."], "members": [{"member": "HCl", "note": "Its own record lists a doubt.", "r²SCAN+rVV10": -0.51, "CCSD(T) on a cluster": -0.55, "HSE06-D3(BJ)": -0.61, "rev-vdW-DF2": -0.49, "RPBE": -0.56, "ωB97M-V on a cluster": -0.57}, {"member": "HF", "note": "Its own record lists a doubt.", "r²SCAN+rVV10": -0.1, "CCSD(T) on a cluster": -0.08, "HSE06-D3(BJ)": -0.09, "rev-vdW-DF2": -0.07, "RPBE": -0.25, "ωB97M-V on a cluster": -0.11}], "agreement": {"margin": 0.03, "all methods but CCSD(T) on a cluster and RPBE and ωB97M-V on a cluster": {"on_each_member's_sign": {"agree": 2, "disagree": 0}, "on_each_pair's_order": {"agree": 1, "disagree": 0}}, "all methods": {"on_each_member's_sign": {"agree": 2, "disagree": 0}, "on_each_pair's_order": {"agree": 1, "disagree": 0}}, "HSE06-D3(BJ) against r²SCAN+rVV10": {"on_each_member's_sign": {"agree": 2, "disagree": 0}, "on_each_pair's_order": {"agree": 1, "disagree": 0}, "mean_difference": -0.045, "mean_absolute_difference_as_percent_of_the_mean_size": 18.0, "mean_absolute_difference_in_changes_between_members_as_percent_of_their_mean_size": 26.8}, "rev-vdW-DF2 against r²SCAN+rVV10": {"on_each_member's_sign": {"agree": 2, "disagree": 0}, "on_each_pair's_order": {"agree": 1, "disagree": 0}, "mean_difference": 0.025, "mean_absolute_difference_as_percent_of_the_mean_size": 8.2, "mean_absolute_difference_in_changes_between_members_as_percent_of_their_mean_size": 2.4}, "CCSD(T) on a cluster against r²SCAN+rVV10": {"on_each_member's_sign": {"agree": 2, "disagree": 0}, "on_each_pair's_order": {"agree": 1, "disagree": 0}, "mean_difference": -0.01, "mean_absolute_difference_as_percent_of_the_mean_size": 9.8, "mean_absolute_difference_in_changes_between_members_as_percent_of_their_mean_size": 14.6}, "RPBE against r²SCAN+rVV10": {"on_each_member's_sign": {"agree": 2, "disagree": 0}, "on_each_pair's_order": {"agree": 1, "disagree": 0}, "mean_difference": -0.1, "mean_absolute_difference_as_percent_of_the_mean_size": 32.8, "mean_absolute_difference_in_changes_between_members_as_percent_of_their_mean_size": 24.4}, "ωB97M-V on a cluster against r²SCAN+rVV10": {"on_each_member's_sign": {"agree": 2, "disagree": 0}, "on_each_pair's_order": {"agree": 1, "disagree": 0}, "mean_difference": -0.035, "mean_absolute_difference_as_percent_of_the_mean_size": 11.5, "mean_absolute_difference_in_changes_between_members_as_percent_of_their_mean_size": 12.2}}}]}